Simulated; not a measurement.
{"material": "amorphous Hf₁O₁.₇₁N₀.₁₉ on monolayer WSe₂", "family": "amorphous insulators on monolayer channels", "design": {"channel": "WSe2", "host": "Hf", "guest": null, "share": 0.3, "nitrogen": 0.1}, "what": "one periodic stack of amorphous Hf₁O₁.₇₁N₀.₁₉ and monolayer WSe₂, with two interfaces", "formula": "Hf41W12H8N8O74Se24", "method": "A stack is periodic, with one perfect trigonal prismatic sheet of 12 formula units between the two faces of a film of the insulator. The film was melted and quenched alone by the learned potential PET-MAD, with every mass set to 25 u, and four hydrogens on each face, which extra anions balance (two H₂O in an oxide). Restraints kept it within 21 Å, the anions apart, and each hydrogen on an anion near its face. That potential, with D3's dispersion, laid the sheet on the film and set the stack's height. Then r²SCAN+rVV10 relaxed its atoms for up to about eight steps at Γ, and r²SCAN at one other k-point lined up the sheet and the film's middle by the potentials at their atoms. The insulator's edges are medians over 6 cells of the glass alone, which PET-MAD quenched and r²SCAN relaxed. They are from PBE0 with 1/ε∞ of exact exchange, in one snapshot of PET-MAD's zero-point and 300 K vibrations. The sheet is cut from the 2H crystal, as r²SCAN+rVV10 relaxes that. Its edges are the free sheet's in HSE06, each moved as spin–orbit coupling moves r²SCAN's. The code is our DFT code, but for the crystal, the spin–orbit shifts and the glass's ε∞, which are VASP's.", "check_against_measurements": {"summary": "This method failed its check, against 20 barriers for holes by photoemission on MoS₂ and WS₂ of one or more layers. A change of insulator was 1.31 eV off (root mean square), where 0.5 was allowed and predicting no change gives 1.28. The values were 1.0 eV off, and the worst, one each of TiO₂ and ZnO, 2.5 eV. Three changes of channel on silica were 0.95 eV off, against 0.57. Six conduction edges by internal photoemission were from 0.4 eV too low to 1.4 eV too high. These figures are from before hydrogen was tethered to the anions in the melt. The channel's gap, which the barrier for electrons subtracts, is unchecked, as are the density, the permittivity and the bonds.", "properties": {}}, "caveats": ["The barriers rest on the dipoles of the film's faces, which the potential and the assumed amount of hydrogen set, and the standard errors leave that out. The potential feels no long-range field, and nothing keeps a film unpolarised. So a stack's barriers are for the film's middle, between faces whose own can differ by 2 eV. An insulator that is grown on a sheet may meet it quite differently, and its screening of the sheet's gap isn't included.", "A stack has a gap if r²SCAN gives it over 0.3 eV at its one k-point. The others are averaged in, and the mean is unsound if they are the majority.", "By our own rule, a cell is partly crystallised if its cations' strongest Bragg peak is over half a perfect crystal's. Glassy ones have 0.15 to 0.4 of it, and some lie between.", "The hybrid's gaps of these glasses can miss those of real films by about 2 eV either way. Silica's is 9.9 eV against a measured 8.9 (Afanas'ev and Stesmans, 2000).", "The quick quench leaves defects in some films, such as molecules of water, or silicon with under four anions."], "this_stack": {"electron_barrier_ev": 1.516, "hole_barrier_ev": 2.015, "r2scan_gap_at_one_k_point_ev": 2.263}, "mean_of_all_stacks": {"electron_barrier_ev": 1.568, "hole_barrier_ev": 1.964, "percent_with_a_gap": 100.0}, "partly_crystallised": false, "strongest_bragg_peak_of_the_cations": 0.273, "closest_pair_across_without_hydrogen": {"atoms": "Se–O", "angstrom": 2.89}, "hydrogens_on_no_anion": 0, "quench_ps": 13.8, "structure_from_learned_potential": {"lattice_angstrom": [[11.424, 0.0, 0.0], [-5.712, 9.894, 0.0], [0.0, 0.0, 23.603]], "sites_fractional": [["W", 0.1769, 0.665, 0.0762], ["Se", 0.8431, 0.3313, 0.0061], ["Se", 0.8441, 0.3327, 0.147], ["W", 0.3433, 0.9983, 0.0777], ["Se", 0.0102, 0.666, 0.0062], ["Se", 0.0101, 0.6651, 0.1467], ["W", 0.1758, 0.165, 0.0764], ["Se", 0.8458, 0.8348, 0.0067], ["Se", 0.8424, 0.8311, 0.1465], ["W", 0.3429, 0.4991, 0.0743], ["Se", 0.0097, 0.1651, 0.0056], ["Se", 0.0104, 0.1664, 0.1471], ["W", 0.5103, 0.832, 0.0757], ["Se", 0.1752, 0.4986, 0.0047], ["Se", 0.1782, 0.4988, 0.1461], ["W", 0.5112, 0.3319, 0.0758], ["Se", 0.1786, 0.9998, 0.0072], ["Se", 0.1768, 0.9997, 0.1478], ["W", 0.677, 0.665, 0.0751], ["Se", 0.3432, 0.3305, 0.0051], ["Se", 0.3445, 0.3333, 0.1443], ["W", 0.8436, 0.0, 0.0768], ["Se", 0.5111, 0.6665, 0.0043], ["Se", 0.51, 0.6634, 0.1439], ["W", 0.677, 0.1649, 0.077], ["Se", 0.343, 0.8327, 0.0061], ["Se", 0.3438, 0.8304, 0.1471], ["W", 0.8436, 0.4984, 0.0762], ["Se", 0.5091, 0.1628, 0.0071], ["Se", 0.5108, 0.1667, 0.1474], ["W", 0.0116, 0.8332, 0.0768], ["Se", 0.6776, 0.498, 0.0051], ["Se", 0.6766, 0.499, 0.1462], ["W", 0.0104, 0.3321, 0.0761], ["Se", 0.6776, 0.9997, 0.0058], ["Se", 0.6754, 0.9972, 0.1473], ["O", 0.448, 0.0183, 0.7631], ["O", 0.6504, 0.0541, 0.3224], ["O", 0.4429, 0.8442, 0.6843], ["O", 0.7011, 0.0079, 0.6429], ["Hf", 0.2109, 0.3681, 0.7031], ["O", 0.8948, 0.7961, 0.7809], ["O", 0.8027, 0.983, 0.8625], ["O", 0.6619, 0.5698, 0.4697], ["Hf", 0.9558, 0.6253, 0.357], ["Hf", 0.7595, 0.4158, 0.6922], ["Hf", 0.4358, 0.2898, 0.6407], ["O", 0.0116, 0.2758, 0.6747], ["Hf", 0.2081, 0.1541, 0.7867], ["Hf", 0.3774, 0.9976, 0.5036], ["N", 0.8076, 0.2204, 0.5508], ["O", 0.4742, 0.3143, 0.4309], ["O", 0.1481, 0.4343, 0.5549], ["O", 0.2473, 0.4122, 0.3768], ["O", 0.4081, 0.677, 0.5578], ["O", 0.3587, 0.4852, 0.7626], ["O", 0.1925, 0.5834, 0.444], ["O", 0.0875, 0.6974, 0.8214], ["O", 0.4035, 0.2643, 0.8224], ["O", 0.8543, 0.8566, 0.6643], ["O", 0.4808, 0.679, 0.2643], ["Hf", 0.8622, 0.6027, 0.4914], ["Hf", 0.9274, 0.1287, 0.4956], ["O", 0.7945, 0.5062, 0.3112], ["O", 0.7387, 0.0852, 0.4484], ["O", 0.7596, 0.7353, 0.8752], ["O", 0.8848, 0.7684, 0.3428], ["Hf", 0.2143, 0.2878, 0.5496], ["Hf", 0.5418, 0.8247, 0.6134], ["N", 0.3769, 0.893, 0.319], ["O", 0.3692, 0.0032, 0.8672], ["O", 0.5517, 0.6921, 0.6695], ["Hf", 0.6381, 0.1552, 0.5987], ["O", 0.8997, 0.988, 0.4266], ["Hf", 0.9764, 0.3321, 0.5991], ["O", 0.2026, 0.1017, 0.3792], ["Hf", 0.4198, 0.5459, 0.3255], ["Hf", 0.5385, 0.3631, 0.5126], ["O", 0.3308, 0.3859, 0.2759], ["O", 0.0244, 0.6059, 0.5314], ["Hf", 0.7443, 0.8447, 0.8033], ["Hf", 0.7952, 0.0574, 0.3746], ["Hf", 0.3023, 0.8968, 0.6524], ["O", 0.8518, 0.6724, 0.5723], ["Hf", 0.917, 0.0581, 0.6658], ["O", 0.6269, 0.3243, 0.6175], ["O", 0.909, 0.4574, 0.7557], ["O", 0.3741, 0.4311, 0.4953], ["O", 0.3661, 0.232, 0.5579], ["O", 0.6577, 0.2456, 0.3948], ["Hf", 0.0809, 0.9565, 0.4314], ["O", 0.403, 0.0036, 0.42], ["O", 0.9511, 0.3169, 0.8557], ["Hf", 0.5126, 0.4427, 0.7672], ["N", 0.0034, 0.1526, 0.5785], ["O", 0.9333, 0.4697, 0.639], ["O", 0.9588, 0.2377, 0.3425], ["Hf", 0.4419, 0.6839, 0.7413], ["O", 0.1163, 0.2655, 0.7732], ["O", 0.6988, 0.8636, 0.3475], ["Hf", 0.6525, 0.0384, 0.7336], ["O", 0.1968, 0.9757, 0.4964], ["O", 0.8446, 0.5292, 0.8742], ["O", 0.5994, 0.4717, 0.6881], ["Hf", 0.5193, 0.842, 0.3073], ["O", 0.67, 0.7743, 0.573], ["Hf", 0.2208, 0.6339, 0.5276], ["O", 0.8645, 0.6364, 0.6792], ["O", 0.4716, 0.9609, 0.5809], ["O", 0.1732, 0.9659, 0.7767], ["O", 0.1057, 0.5846, 0.3408], ["O", 0.3013, 0.7045, 0.7899], ["O", 0.3926, 0.0984, 0.6511], ["O", 0.0612, 0.8769, 0.898], ["Hf", 0.9422, 0.1502, 0.8251], ["O", 0.7065, 0.2138, 0.6844], ["Hf", 0.7297, 0.7441, 0.4073], ["O", 0.2178, 0.7372, 0.5984], ["O", 0.5781, 0.8585, 0.7794], ["N", 0.5023, 0.2547, 0.3107], ["Hf", 0.1124, 0.5971, 0.7491], ["N", 0.8789, 0.4943, 0.4211], ["Hf", 0.27, 0.8657, 0.7996], ["N", 0.8328, 0.0401, 0.7494], ["Hf", 0.285, 0.7843, 0.3934], ["O", 0.4109, 0.7028, 0.3676], ["O", 0.6059, 0.7663, 0.4563], ["O", 0.0835, 0.1043, 0.8514], ["Hf", 0.2819, 0.2766, 0.4185], ["O", 0.9005, 0.7728, 0.4501], ["N", 0.1596, 0.7736, 0.715], ["O", 0.5991, 0.6433, 0.7804], ["Hf", 0.7683, 0.2851, 0.4673], ["O", 0.7349, 0.4126, 0.5161], ["O", 0.1179, 0.8052, 0.3956], ["Hf", 0.4962, 0.0888, 0.347], ["O", 0.5661, 0.5067, 0.5768], ["Hf", 0.0079, 0.6705, 0.6121], ["O", 0.9609, 0.3051, 0.4541], ["O", 0.3294, 0.8099, 0.4828], ["O", 0.696, 0.1675, 0.8015], ["O", 0.0803, 0.0648, 0.7052], ["O", 0.2934, 0.3551, 0.6293], ["O", 0.5553, 0.1775, 0.514], ["Hf", 0.0831, 0.4347, 0.3931], ["O", 0.5892, 0.5633, 0.3597], ["Hf", 0.9334, 0.7213, 0.853], ["N", 0.1274, 0.1858, 0.4741], ["Hf", 0.5355, 0.629, 0.5162], ["O", 0.6455, 0.2682, 0.8872], ["O", 0.2252, 0.5498, 0.6982], ["Hf", 0.0217, 0.863, 0.7104], ["O", 0.3498, 0.281, 0.7201], ["Hf", 0.7103, 0.662, 0.6335], ["Hf", 0.5194, 0.1725, 0.8191], ["Hf", 0.638, 0.4024, 0.3614], ["O", 0.1065, 0.8732, 0.6313], ["Hf", 0.8229, 0.3711, 0.8325], ["O", 0.6454, 0.36, 0.7742], ["H", 0.9871, 0.2399, 0.3038], ["H", 0.8494, 0.7603, 0.305], ["H", 0.3421, 0.3862, 0.2354], ["H", 0.4415, 0.2643, 0.282], ["H", 0.6378, 0.3319, 0.9119], ["H", 0.0669, 0.963, 0.8864], ["H", 0.7718, 0.7891, 0.9087], ["H", 0.3233, 0.0034, 0.9016]]}, "structure_after_r2scan": {"lattice_angstrom": [[11.424, 0.0, 0.0], [-5.712, 9.894, 0.0], [0.0, 0.0, 23.603]], "sites_fractional": [["W", 0.2043, 0.6477, 0.0814], ["Se", 0.8705, 0.3139, 0.0106], ["Se", 0.872, 0.3155, 0.1523], ["W", 0.3716, 0.9816, 0.0825], ["Se", 0.0382, 0.6487, 0.0103], ["Se", 0.0377, 0.6478, 0.1522], ["W", 0.2034, 0.1467, 0.0812], ["Se", 0.8724, 0.8161, 0.0114], ["Se", 0.8705, 0.8135, 0.1519], ["W", 0.3714, 0.4822, 0.0803], ["Se", 0.0369, 0.1474, 0.0104], ["Se", 0.0381, 0.1487, 0.1524], ["W", 0.5382, 0.8139, 0.0815], ["Se", 0.2038, 0.4817, 0.01], ["Se", 0.2054, 0.4816, 0.152], ["W", 0.5394, 0.3143, 0.0811], ["Se", 0.2066, 0.9817, 0.0112], ["Se", 0.2043, 0.9815, 0.153], ["W", 0.7043, 0.647, 0.0804], ["Se", 0.3711, 0.3136, 0.0103], ["Se", 0.372, 0.3146, 0.1501], ["W", 0.8709, 0.9819, 0.0819], ["Se", 0.5382, 0.6488, 0.0095], ["Se", 0.5392, 0.6462, 0.151], ["W", 0.7045, 0.1476, 0.0821], ["Se", 0.3714, 0.8151, 0.0111], ["Se", 0.3715, 0.8139, 0.1525], ["W", 0.8713, 0.4815, 0.0811], ["Se", 0.5375, 0.1458, 0.0113], ["Se", 0.5385, 0.1486, 0.153], ["W", 0.0392, 0.8152, 0.0815], ["Se", 0.7048, 0.4805, 0.0099], ["Se", 0.7048, 0.4816, 0.1519], ["W", 0.0382, 0.315, 0.0812], ["Se", 0.7046, 0.9815, 0.0109], ["Se", 0.7035, 0.9801, 0.1531], ["O", 0.4413, 0.0232, 0.7602], ["O", 0.6449, 0.0577, 0.3236], ["O", 0.4318, 0.8424, 0.6817], ["O", 0.6944, 0.0106, 0.6431], ["Hf", 0.2021, 0.3719, 0.7006], ["O", 0.8877, 0.7998, 0.7796], ["O", 0.7963, 0.9906, 0.8608], ["O", 0.6507, 0.5653, 0.4636], ["Hf", 0.9503, 0.6487, 0.3636], ["Hf", 0.7535, 0.4217, 0.6913], ["Hf", 0.4333, 0.3003, 0.6383], ["O", 0.0022, 0.2796, 0.6736], ["Hf", 0.2012, 0.1578, 0.7845], ["Hf", 0.3648, 0.0009, 0.5012], ["N", 0.793, 0.2218, 0.5513], ["O", 0.4501, 0.3122, 0.4273], ["O", 0.141, 0.4397, 0.5565], ["O", 0.2231, 0.4183, 0.3747], ["O", 0.4042, 0.6827, 0.5546], ["O", 0.3535, 0.4894, 0.7582], ["O", 0.1913, 0.586, 0.4445], ["O", 0.0807, 0.7038, 0.8186], ["O", 0.3965, 0.2682, 0.82], ["O", 0.8472, 0.861, 0.6628], ["O", 0.4464, 0.6766, 0.261], ["Hf", 0.8544, 0.5996, 0.4915], ["Hf", 0.917, 0.1269, 0.4948], ["O", 0.779, 0.5289, 0.3237], ["O", 0.7333, 0.0913, 0.444], ["O", 0.7579, 0.7469, 0.8754], ["O", 0.89, 0.8004, 0.3383], ["Hf", 0.2066, 0.2947, 0.5483], ["Hf", 0.5358, 0.8296, 0.6114], ["N", 0.3717, 0.9012, 0.3176], ["O", 0.3629, 0.0067, 0.8647], ["O", 0.5467, 0.6969, 0.6673], ["Hf", 0.6232, 0.1588, 0.599], ["O", 0.8867, 0.9798, 0.4282], ["Hf", 0.965, 0.3354, 0.598], ["O", 0.1835, 0.1101, 0.3752], ["Hf", 0.3883, 0.5434, 0.3225], ["Hf", 0.5246, 0.3636, 0.5076], ["O", 0.3105, 0.3758, 0.2774], ["O", 0.0164, 0.6044, 0.5325], ["Hf", 0.7383, 0.851, 0.802], ["Hf", 0.7892, 0.0541, 0.3721], ["Hf", 0.2983, 0.9036, 0.6496], ["O", 0.8484, 0.6804, 0.5695], ["Hf", 0.9103, 0.0625, 0.6635], ["O", 0.6267, 0.3363, 0.6173], ["O", 0.9012, 0.4639, 0.7555], ["O", 0.3638, 0.437, 0.493], ["O", 0.3577, 0.2399, 0.5563], ["O", 0.6477, 0.2621, 0.3958], ["Hf", 0.0695, 0.9632, 0.4269], ["O", 0.4011, 0.0104, 0.4193], ["O", 0.9449, 0.324, 0.8543], ["Hf", 0.5061, 0.4477, 0.7657], ["N", 0.9944, 0.1595, 0.5776], ["O", 0.9323, 0.4784, 0.6401], ["O", 0.9502, 0.2404, 0.3461], ["Hf", 0.436, 0.6889, 0.739], ["O", 0.1113, 0.2711, 0.7718], ["O", 0.6884, 0.8617, 0.3432], ["Hf", 0.6495, 0.0455, 0.7328], ["O", 0.1844, 0.979, 0.4927], ["O", 0.8386, 0.5366, 0.8731], ["O", 0.5933, 0.481, 0.6865], ["Hf", 0.5087, 0.8434, 0.305], ["O", 0.664, 0.7792, 0.5704], ["Hf", 0.2151, 0.6377, 0.5269], ["O", 0.8577, 0.6422, 0.6768], ["O", 0.4639, 0.9612, 0.5789], ["O", 0.1653, 0.9688, 0.7754], ["O", 0.1005, 0.6088, 0.3437], ["O", 0.2936, 0.7076, 0.7873], ["O", 0.4005, 0.109, 0.6448], ["O", 0.0576, 0.8786, 0.8998], ["Hf", 0.9382, 0.1572, 0.8242], ["O", 0.7028, 0.2205, 0.6831], ["Hf", 0.7145, 0.7351, 0.3996], ["O", 0.2121, 0.7449, 0.5965], ["O", 0.5726, 0.864, 0.777], ["N", 0.4943, 0.255, 0.3061], ["Hf", 0.1048, 0.6017, 0.7465], ["N", 0.899, 0.4981, 0.4248], ["Hf", 0.2646, 0.8695, 0.797], ["N", 0.8282, 0.0448, 0.7486], ["Hf", 0.2769, 0.7888, 0.3914], ["O", 0.4051, 0.7115, 0.3669], ["O", 0.6073, 0.77, 0.4531], ["O", 0.0768, 0.1067, 0.8492], ["Hf", 0.2604, 0.2842, 0.415], ["O", 0.8922, 0.7492, 0.4356], ["N", 0.1536, 0.7789, 0.7124], ["O", 0.5914, 0.6475, 0.7805], ["Hf", 0.7619, 0.2869, 0.4669], ["O", 0.7219, 0.4133, 0.5127], ["O", 0.1227, 0.8285, 0.3919], ["Hf", 0.4929, 0.0935, 0.3462], ["O", 0.5609, 0.5109, 0.5731], ["Hf", 0.0038, 0.6772, 0.6112], ["O", 0.9551, 0.3071, 0.4593], ["O", 0.3141, 0.8131, 0.4815], ["O", 0.6894, 0.1741, 0.8], ["O", 0.0735, 0.07, 0.7038], ["O", 0.2874, 0.3609, 0.6278], ["O", 0.5415, 0.181, 0.5145], ["Hf", 0.0548, 0.4479, 0.3969], ["O", 0.5582, 0.562, 0.3563], ["Hf", 0.9285, 0.7281, 0.8523], ["N", 0.1158, 0.1862, 0.4737], ["Hf", 0.5307, 0.6337, 0.5133], ["O", 0.6367, 0.2745, 0.8858], ["O", 0.2167, 0.5532, 0.696], ["Hf", 0.0153, 0.8682, 0.7093], ["O", 0.3452, 0.2833, 0.7175], ["Hf", 0.7042, 0.6674, 0.6314], ["Hf", 0.5121, 0.1767, 0.8173], ["Hf", 0.6078, 0.4019, 0.3604], ["O", 0.1029, 0.8823, 0.6303], ["Hf", 0.8158, 0.3771, 0.8319], ["O", 0.6387, 0.3656, 0.772], ["H", 0.0088, 0.249, 0.3149], ["H", 0.869, 0.8057, 0.2992], ["H", 0.3297, 0.3577, 0.2398], ["H", 0.438, 0.2552, 0.2731], ["H", 0.6288, 0.3368, 0.911], ["H", 0.064, 0.9655, 0.8896], ["H", 0.7707, 0.8047, 0.9074], ["H", 0.3144, 0.0054, 0.8986]]}, "definitions": "The barrier for holes is the channel's valence edge less the insulator's, and that for electrons is the insulator's conduction edge less the channel's. By our own rule, the glass's valence edge passes over one filled level for every 20 anions, which in oxides usually puts it 0.2 to 0.7 eV under the highest, and with nitrogen can put it further. Its conduction edge passes over up to as many empty levels that are spread over fewer than ten atoms.", "run_times": ["r²SCAN and HSE06 on the channel in our DFT code, 2 runs (3 to 12 atoms): 24 to 45 s each on 16 vCPUs (AMD EPYC, Intel Xeon).", "melt, quench and vibrations of the glass with PET-MAD, 6 runs (99 atoms): 1,754 to 2,446 s each on 4 vCPUs (AMD EPYC).", "r²SCAN relaxation of the glass in our DFT code, 6 runs (99 atoms): 129 to 827 s each on 16 vCPUs (AMD EPYC, Intel Xeon).", "levels of the glass in our DFT code, once with HSE06 and twice with dielectric-dependent PBE0, 6 runs (99 atoms): 423 to 873 s each on 16 vCPUs (AMD EPYC, Intel Xeon).", "melt and quench of the film with PET-MAD, 16 runs (131 atoms): 1,026 to 1,591 s each on 4 vCPUs (AMD EPYC, Intel Xeon).", "relaxation of the sheet on the film with PET-MAD and D3, 16 runs (167 atoms): 331 to 886 s each on 4 vCPUs (AMD EPYC).", "r²SCAN+rVV10 relaxation of the stack in our DFT code, 16 runs (167 atoms): 111 to 296 s each on 16 vCPUs (AMD EPYC, Intel Xeon)."]}